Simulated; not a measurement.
{"formula": "BiPaCl2F6", "space_group": "Pmmn", "property": "orbital make-up of the electronic states", "method": {"name": "r²SCAN+rVV10, with Löwdin's projections of the states", "program": "our DFT code", "known_error": "In our tests on 61 crystals, our DFT code and VASP agreed within 0.05 eV on a centre and 1 point on a share nine times in ten, but another choice of orbitals often changes a share by 10 to 60% of itself, and typically moves a centre by 0.1 eV, or by 0.3 for an early metal's d and 0.7 for a metal's p."}, "notes": ["Our DFT code projects the states on free atoms' orbitals, made orthogonal by Löwdin's method, and our own script averages over energy, so counts and shares are approximate.", "A shell's centre is the mean energy of the middle 80% of its filled states, over all its element's atoms, and its marks are the means around their 10% and 90% points. Its count includes its share of the bonds, so a formally empty shell has one too.", "What a shell has below the lowest energy that is counted, as in the 2s bands of N, O and F, is left out, so its count can be short.", "Energies are from the valence-band top, and states are counted down to −12 eV, or −17 for Bi 6s. A shell may have gaps between its marks, so its centre is a mean and needn't be a level. Weight in a distant band can pull a mark far out, and the centre too.", "In reality the 5f states of Pa are much changed by spin–orbit coupling and by correlation, which are left out, so their figures are only a rough guide.", "The shares of the highest filled and the lowest empty state are means over any states that are degenerate with them. Those within 0.3 eV can differ, since a flatter band nearby can outweigh that state.", "The rest of the states lies in shells that aren't named, such as most elements' outer s, or in no orbital, as between the atoms. Most metals' empty p shells aren't projected on, so their neighbours' counts and shares take in part of that weight.", "The d shell of Pa is wide enough to take in part of the neighbours' states, so its weight in the filled states can be too high.", "These states are calculated without spin–orbit coupling, which would split Bi 6p.", "The remaining notes are on the crystal's structure and ground state.", "Few compounds of Pa have been made, so a missing competing phase is likelier than usual.", "Where empty 5f levels set the gap, that in r²SCAN+rVV10 can be far narrower than a hybrid functional's, and we haven't tested it against measurement."], "values": {"filled_shells": {"Bi 6s": {"electrons_per_atom": 1.9, "centre_eV": -8.29, "lower_mark_eV": -12.1, "upper_mark_eV": -1.9}, "Bi 6p": {"electrons_per_atom": 1.3, "centre_eV": -2.96, "lower_mark_eV": -5.6, "upper_mark_eV": -0.9}, "Pa 6d": {"electrons_per_atom": 1.3, "centre_eV": -4.53, "lower_mark_eV": -5.4, "upper_mark_eV": -3.7}, "Pa 5f": {"electrons_per_atom": 1.3, "centre_eV": -3.74, "lower_mark_eV": -4.4, "upper_mark_eV": -2.5}, "Cl 3p": {"electrons_per_atom": 5.4, "centre_eV": -0.69, "lower_mark_eV": -2.5, "upper_mark_eV": -0.1}, "F 2p": {"electrons_per_atom": 5.4, "centre_eV": -3.76, "lower_mark_eV": -5.1, "upper_mark_eV": -2.7}}, "shares_within_0.3_eV_of_the_valence_band_top_percent": {"Cl 3p": 95, "F 2p": 3, "the rest": 1}, "shares_within_0.3_eV_of_the_conduction_band_bottom_percent": {"Pa 5f": 98, "Cl 3p": 1, "the rest": 1}, "shares_of_the_highest_filled_state_percent": {"Cl 3p": 95, "F 2p": 4}, "shares_of_the_lowest_empty_state_percent": {"Pa 5f": 99, "the rest": 1}}, "structure": {"origin_choice": 2, "cell": {"a": 7.065, "b": 8.997, "c": 5.939}, "sites": [["Bi", "2a", 0.25, 0.25, 0.0924], ["Pa", "2b", 0.25, 0.75, 0.315], ["Cl", "4e", 0.25, 0.0509, 0.8005], ["F", "4e", 0.25, 0.5188, 0.3065], ["F", "4f", 0.5613, 0.25, 0.9737], ["F", "4f", 0.5347, 0.25, 0.4462]], "relaxed_in": "r²SCAN+rVV10", "starting_structure": "a calculated one from the Alexandria database"}, "ground_state": {"method": "r²SCAN+rVV10", "program": "our DFT code", "energy_above_hull_meV_per_atom": 61, "magnetic_order": "none"}, "run_times": {"this_property": ["Our DFT code, r²SCAN+rVV10 single point with density of states (20 atoms, 60 k-points, 560-point k-mesh for the density of states): 66 s on 16 vCPUs (Intel Xeon)."]}}